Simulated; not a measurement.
{"formula": "Ra2AlAmO5", "space_group": "P2_1", "property": "band gap", "method": {"name": "HSE06, without phonons or spin–orbit coupling", "program": "our DFT code", "known_error": "We have no test on such magnets, and in our tests on four magnetic dioxides of actinides HSE06 missed the measured gap by 0.3 eV on average."}, "notes": ["With americium this gap may depend on the code: in our one test, of its diiodide, VASP's was 0.4 eV narrower than our DFT code's.", "HSE06 with spin–orbit coupling isn't set up here for magnets.", "Spin–orbit coupling, which is left out, splits a partly filled f shell, and may change this gap markedly.", "The remaining notes are on the crystal's structure and ground state.", "Nearly all the compounds of Am and Ra from which the hull is built are copies of like elements' compounds, so a missing competing phase is likelier than usual.", "A partly filled 5f shell has several states in r²SCAN, and a calculation can end in one that is up to 0.1 eV per atom above the lowest, with another gap and another ranking of the magnetic orders. In our tests against measurement, r²SCAN bound trivalent americium too weakly, by about 0.8 eV for each Am atom, and tetravalent by 0.4. So it can make americium divalent where it really isn't.", "The ground state's moments on americium are the spins alone, without the orbital moments that spin–orbit coupling brings. In trivalent americium, the usual kind, the orbital moment cancels the spin, so americium may really have no moment.", "r²SCAN puts the filled 5f levels of americium too high and the empty ones too low, so the real gap may be much wider than r²SCAN's, as it was by 1.5 to 2 eV in our tests of three dioxides.", "The ground state's two gaps alone don't show whether spin–orbit coupling has inverted the bands.", "r²SCAN can choose the wrong magnetic order, or give one to a crystal that really has none."], "caution": "The crystal's structure or ground state is in some doubt; see the notes after the results.", "values": {"band_gap_eV": 2.6, "gap_type": "direct", "valence_top_at": "Γ", "conduction_bottom_at": "Γ", "least_direct_gap_eV": 2.6, "band_gap_with_spin_orbit_eV": null}, "structure": {"cell": {"a": 7.433, "b": 6.173, "c": 7.628, "beta": 116.93}, "sites": [["Ra", "2a", 0.1236, -0.0008, 0.3844], ["Ra", "2a", 0.3313, 0.5, 0.1318], ["Al", "2a", 0.1661, 0.9973, 0.8389], ["Am", "2a", 0.3937, 0.4999, 0.6478], ["O", "2a", 0.0952, 0.4973, 0.327], ["O", "2a", 0.2367, -0.0045, 0.0928], ["O", "2a", 0.2664, 0.763, 0.7762], ["O", "2a", 0.2672, 0.2296, 0.7783], ["O", "2a", 0.5005, 0.7559, 0.4957]], "relaxed_in": "r²SCAN", "starting_structure": "a guess, made by putting other elements into another crystal's structure, with its cell estimated from like compounds, by learned potentials and a fit to DFT's volumes"}, "ground_state": {"method": "r²SCAN", "program": "our DFT code", "energy_above_hull_meV_per_atom": 0, "band_gap_eV": 0.67, "band_gap_with_spin_orbit_eV": 0.4, "magnetic_order": "ferromagnetic", "kind_of_order_is_decided_in_this_method": false}, "notes_on_the_results": {"notes": ["Both edges belong to the majority spin.", "The remaining notes are on the crystal's structure and ground state.", "The crystal's relaxation moved far from the starting structure.", "The magnetic order is undecided, since the lowest states are too close to rank with confidence."]}, "run_times": {"this_property": ["Our DFT code, HSE06 single point with band energies, 2 runs (18 atoms, 24 k-points, bands at 6 k-points, spin-polarised): 17 to 23 min each on 32 vCPUs (Intel Xeon).", "Our DFT code, PBEsol+U single point, 3 runs (18 atoms, 8 k-points, spin-polarised): 29 s to 2.7 min each on 4 vCPUs (Intel Xeon), summing to 4.7 min.", "Our DFT code, PBEsol+U search for the lowest filling of the orbitals (18 atoms, 8 k-points, spin-polarised, light settings): 6.8 min on 4 vCPUs (Intel Xeon).", "Together these used 22 vCPU-hours."]}}